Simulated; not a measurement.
{"formula": "BaCaAuN", "space_group": "Cmcm", "property": "band gap", "method": {"name": "HSE06, without phonons or spin–orbit coupling, but for the values that name the coupling", "program": "dft", "known_error": "In our tests HSE06 closed several narrow gaps, of up to 0.3 eV, and an optical one of 0.75 eV. A zero can also be false where the real crystal has a lower symmetry."}, "notes": ["The calculation keeps the crystal's symmetry, so it could miss a gap that needs orbitals or charges to order, or atoms to pair.", "The change that spin–orbit coupling makes to the gap is from HSE06 made self-consistent with it.", "A gap that the coupling opens usually lies between inverted bands.", "The remaining notes are on the crystal's structure and ground state.", "The ground state's two gaps alone don't show whether spin–orbit coupling has inverted the bands."], "values": {"band_gap_eV": 0.0, "band_gap_with_spin_orbit_eV": 0.15}, "structure": {"cell": {"a": 3.842, "b": 19.836, "c": 4.98}, "sites": [["Ba", "4c", 0, 0.1056, 0.25], ["Ca", "4c", 0, 0.2778, 0.25], ["Au", "4c", 0, 0.4584, 0.25], ["N", "4c", 0, 0.7023, 0.25]], "relaxed_in": "r²SCAN", "starting_structure": "a calculated one, made by putting other elements into a structure from the Materials Project or the Crystallography Open Database and relaxing it with the learned potential PET-OMat"}, "ground_state": {"method": "r²SCAN", "program": "dft", "energy_above_hull_meV_per_atom": 0, "band_gap_eV": 0.12, "band_gap_with_spin_orbit_eV": 0.17, "magnetic_order": "none"}, "notes_on_the_results": {"notes": ["The bands touch, cross or nearly do, so any gap is under 0.05 eV.", "The band edges aren't followed once the gap has closed, so how far the bands overlap or have crossed is unknown."]}, "run_times": {"this_property": ["HSE06 single point with band energies, 2 runs (8 atoms, 100 k-points): 20 s (bands at 4 k-points) and 26 s (bands at 14 k-points) on 16 vCPUs (AMD EPYC).", "HSE06+SOC single point with band energies, 4 runs (8 atoms, 100 k-points): from 2.9 min (bands at 3 k-points) to 3.7 min (bands at 14 k-points) on 16 vCPUs (AMD EPYC), summing to 13 min.", "Together these used 3.6 vCPU-hours."]}}